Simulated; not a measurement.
{"reaction": "[Ru(HO₂)₂(H₂O)₄]⁺ + HO₂⁻ ⇌ [Ru(HO₂)₃(H₂O)₃] + H₂O", "what": "Binding of HO₂⁻, to give Ru(III) with 3 × peroxide, at a net charge of 0", "ligand": {"name": "peroxide", "as_a_neutral_molecule": "H₂O₂", "SMILES_without_its_movable_protons,_and_with_its_donors_numbered": "[O-:1][O-:2]"}, "about": "An equilibrium in water at 25 °C and infinite dilution, of the sort that decides what wet etches, cleans and polishes dissolve and keep in solution. A complex here has one central atom, and is given in its lowest form found, with whatever number of bound waters that has. Ions and ligands are crossed to fill series, so many of these species would really precipitate, polymerise or react further, or form too slowly to be seen, and none of that is considered.", "series": ["Binding of HO₂⁻, to give M(III) with 3 × peroxide, at a net charge of 0", "Binding of L, with a charge of −1, to give Ru(III) with 3 × L, at a net charge of 0", "Binding of HO₂⁻, to give Ru(III) with n × peroxide, at a net charge of +3 − n"], "method": {"solvent": "There are two models of the water, both inside a continuum. The fuller one gives each solute 12 explicit outer waters, beyond any that are bound to its centre. The other has no outer waters. The continuum has no hydrogen bonds, and hydrates small or highly charged ions too weakly, so without outer waters a reaction that neutralises charge is often too favourable by many powers of ten.", "structures": "The learned potential OrbMol-v2, with a cheap continuum and corrections from DFT, searched the number of bound waters, the donors, the protons' places, the shape and the conformation. The lowest forms were then relaxed in B3LYP-D4 by PySCF, in C-PCM water with SMD's radii, with def2-SVP on H to F, def2-TZVP on heavier atoms (less the main groups' f functions), and diffuse functions on N, chalcogens and halogens. They were ranked by their free energy in ωB97M-V, the main method, less 8 kJ/mol for each bound water, which is our estimate of its gain from outer waters. The lowest was given outer waters, as were any close second and any likely form with one or two more bound waters, which may last only among outer ones. The lowest of those was then taken, by that method and the potential's vibrations, or by DFT's own where those were in doubt. It's used in every method. The model with no outer waters uses the form from which that cluster was begun, which needn't be its own lowest. Except under its clusters, a species is described below as it is with no outer waters.", "outer_waters": "The learned potential searched about 250 arrangements of the outer waters on that form, and B3LYP-D4 relaxed the whole of the likeliest cluster in which the solute keeps its protons and ligands. Its vibrations are from one-sided differences of DFT's forces, less the potential's estimate of their anharmonic error. A solute X has the chemical potential of X(H₂O)₁₂, less that of (H₂O)₁₂ at a twelfth of the liquid's concentration. One minimum so stands for the liquid's many arrangements. Bound waters may come off as it relaxes, which leaves more than 12 outer ones, and those further ones are subtracted at water's own chemical potential. The solute's conformation isn't searched again among the waters, so it may keep an inner hydrogen bond that they would really open. A free ligand, or an ion with only water's ligands, usually has the mean of two or three independent searches. Any CCSD(T) value with outer waters is ωB97M-V's, plus what CCSD(T) changes in the reaction without them, in which each proton is for this counted as H₃O⁺ less H₂O. There is none if a species has another form among the waters.", "free_energies": "All methods share the terms for nuclear motion: a rigid rotor with B3LYP-D4's unscaled harmonic vibrations, from differences of its forces, with Grimme's free-rotor entropy for modes under about 100 cm⁻¹. Small imaginary wavenumbers, which waters' nearly free turns often give, count as real. The terms include the spin's multiplicity and the symmetry number, which for a complex and its clusters is that of its donors on the nearest ideal polyhedron, halved if it's chiral and its ligand isn't. A linear complex has the whole molecule's, if that is larger. Other forms, conformers and orbital degeneracy aren't counted. Solutes are at 1 mol/L, and water is the pure liquid.", "energies": "Final energies are single points by PySCF, in the def2-TZVPD basis with density fitting, in SMD's continuum of water at 25 °C, with SMD18's radii for Br and I and at least 2 Å for each metal. Elements past Kr have def2's scalar-relativistic core potentials, and there is no other relativity, no spin–orbit coupling and no counterpoise correction. The second continuum is C-PCM, with 1.2 times the van der Waals radii (1.32 Å for H, and at least 2.4 Å for metals) and no surface tensions. The values in a vacuum are on the same structures. There most ions with two or more negative charges don't bind their last electrons, which only the basis holds in. Open shells are unrestricted. Several fillings of the centre's open shell were tried where its levels lie close.", "water": "With outer waters, a water molecule's chemical potential is the step from (H₂O)₁₂ to (H₂O)₁₃, by the means of about 16 searches of each. Without them, it's that of one molecule in the continuum, at 55.34 mol/L.", "properties": "Charges, spins and Wiberg's bond orders are of ωB97M-V's orbitals in SMD, in intrinsic atomic orbitals that are built on the free atoms' Hartree–Fock orbitals. The frontier levels are that calculation's too, where the lowest empty one is often a diffuse state, and the dipole is about the centre of mass.", "tests": "Of 464 species that were searched again with twice the starts, 13 came out over 14 kJ/mol lower with outer waters, which is 2.5 powers of ten in a constant, and 13 as much higher. The largest fall was 25 kJ/mol. Of 925 searches of outer waters on ions that had several, 1 ended over 25 kJ/mol above their middle one, or the lower of two. Such a stray is left out, but wouldn't be noticed in a complex with a ligand, which nearly always has only one. In 189 reactions with no outer waters, ωB97M-V/def2-QZVPPD was 2.9 kJ/mol from the main method on average (4.2% of their free energies' mean size). In 189 reactions with no outer waters, ωB97M-V by Psi4 was 0.9 kJ/mol from the main method on average (1.3% of their free energies' mean size).", "runs": "The runs below include those on rival forms, whose warnings needn't apply to the forms that are used."}, "results": [{"model": "with 12 outer waters", "equation": "[Ru(HO₂)₂(H₂O)₄]⁺ + HO₂⁻ ⇌ [Ru(HO₂)₃(H₂O)₃] + H₂O", "known_error": "Against 553 binding constants that were measured, or follow from measured constants, ωB97M-V's values with 12 outer waters were 2.5 powers of ten off on average (50% of their mean size), with a mean error of +1.8. The other methods' average misses were: PBE0-D3(BJ) 3.3, r²SCAN-D4 2.9, CCSD(T) 2.5 (on 131). Between like-charged cases that differ only in the ion or the ligand, the 2741 changes were off by 67% of their measured mean size, and 92% of the 1754 of a power of ten or more had the right sign. Within one oxidation state, the 2708 changes were off by 67% of their measured mean size, and 92% of the 1736 of a power of ten or more had the right sign. The check of ωB97M-V, whose marks were 2 powers of ten, 50% and 85%, was missed. For the 172 with a ligand that we class, like this one, as binding by two donors, the mean error was +2.3, with a standard deviation of 1.8. For the 47 with this case's charges, the mean error was +0.0, with a standard deviation of 2.1. Too few have this ion or this ligand to give an error for those.", "scatter": "Independent searches of one solute's outer waters scatter by about 6 kJ/mol, which here is a standard deviation of about 1.5 in the value.", "log₁₀ K of binding": {"ωB97M-V": 6.2, "PBE0-D3(BJ)": 6.3, "r²SCAN-D4": 7.3}, "agreement": "The 3 methods agree in sign, and span 1.1, or 18% of ωB97M-V's value. They share the structures and the model of the water, whose errors aren't in that spread."}, {"model": "with no outer waters", "equation": "[Ru(HO₂)₂(H₂O)₄]⁺ + HO₂⁻ ⇌ [Ru(HO₂)₃(H₂O)₃] + H₂O", "known_error": "Against 553 binding constants that were measured, or follow from measured constants, ωB97M-V's values with no outer waters were 9.3 powers of ten off on average (185% of their mean size), with a mean error of +9.3. The other methods' average misses were: PBE0-D3(BJ) 10.0, r²SCAN-D4 10.1, LC-ωPBE-D3(BJ) 10.4, CCSD(T) 9.1 (on 188). Between like-charged cases that differ only in the ion or the ligand, the 2741 changes were off by 121% of their measured mean size, and 93% of the 1754 of a power of ten or more had the right sign. Within one oxidation state, the 2708 changes were off by 120% of their measured mean size, and 93% of the 1736 of a power of ten or more had the right sign. The check of ωB97M-V, whose marks were 2 powers of ten, 50% and 85%, was missed. For the 172 with a ligand that we class, like this one, as binding by two donors, the mean error was +9.8, with a standard deviation of 4.6. For the 47 with this case's charges, the mean error was +7.4, with a standard deviation of 4.2. Too few have this ion or this ligand to give an error for those.", "log₁₀ K of binding": {"ωB97M-V": 15.1, "PBE0-D3(BJ)": 16.0, "r²SCAN-D4": 18.3, "LC-ωPBE-D3(BJ)": 14.7}, "agreement": "The 4 methods agree in sign, and span 3.6, or 24% of ωB97M-V's value. They share the structures and the model of the water, whose errors aren't in that spread.", "in_another_continuum": {"ωB97M-V in C-PCM": 21.6}}], "free_energy's_parts_kJ_per_mol": {"ωB97M-V energy in a vacuum": -659.6, "ωB97M-V SMD solvation": 557.4, "B3LYP-D4 nuclear motion, with spin and symmetry": 15.7, "total with no outer waters": -86.4, "ωB97M-V change to the model with outer waters": 51.1, "total with 12 outer waters": -35.3}, "species": [{"species": "[Ru(HO₂)₂(H₂O)₄]⁺", "spin": "doublet", "spins_tried": ["doublet"], "ωB97M-V_⟨S²⟩": 0.753, "coordination_number": 6, "shape": "octahedral", "opposite_each_other": ["H₂O and H₂O", "H₂O and O of HO₂", "H₂O and O of HO₂"], "bonds_to_the_centre": [{"donor": "O of HO₂", "B3LYP-D4_lengths_Å": [1.913, 1.914], "ωB97M-V_bond_orders": [0.72, 0.72]}, {"donor": "H₂O", "B3LYP-D4_lengths_Å": [2.117, 2.121, 2.153, 2.155], "ωB97M-V_bond_orders": [0.31, 0.3, 0.25, 0.25]}], "ωB97M-V_charges_e": {"Ru": 1.29, "HO₂, on average": -0.47, "H₂O, on average": 0.17}, "ωB97M-V_spin_on_the_centre": 0.83, "the_ligands'_movable_protons_are_on": {"O": 2}, "most_positive_proton": {"on": "O", "ωB97M-V_charge_e": 0.442, "B3LYP-D4_bond_length_Å": 0.972}, "ωB97M-V_levels_eV": {"highest filled": -8.983, "lowest empty": -0.155}, "ωB97M-V_dipole_D": 12.8, "ωB97M-V_SMD_solvation_energy_kJ_per_mol": -391.0, "B3LYP-D4_zero_point_energy_kJ_per_mol": 357.1, "symmetry_number": 2, "searched": {"relaxations by the learned potential": 704, "constitutions ranked by DFT": 55, "forms that DFT began to relax": 21}, "its_clusters_with_outer_waters": [{"hydrogen_bonds_given_to_the_outer_waters": 8, "hydrogen_bonds_taken_from_them": 4, "ωB97M-V_charge_on_them_e": 0.45, "B3LYP-D4_bonds_to_the_centre_Å": {"O of HO₂": [1.935, 1.936], "H₂O": [2.108, 2.115, 2.122, 2.127]}, "ωB97M-V_chemical_potential_less_that_with_no_outer_waters_kJ_per_mol": -41.1}]}, {"species": "HO₂⁻", "spin": "singlet", "the_ligands'_movable_protons_are_on": {"O": 1}, "most_positive_proton": {"on": "O", "ωB97M-V_charge_e": 0.394, "B3LYP-D4_bond_length_Å": 0.971}, "ωB97M-V_most_negative_donor's_charge_e": -0.85, "ωB97M-V_levels_eV": {"highest filled": -8.121, "lowest empty": 1.699}, "ωB97M-V_dipole_D": 3.72, "ωB97M-V_SMD_solvation_energy_kJ_per_mol": -365.7, "B3LYP-D4_zero_point_energy_kJ_per_mol": 34.9, "symmetry_number": 1, "searched": {"relaxations by the learned potential": 88, "constitutions ranked by DFT": 1, "forms that DFT began to relax": 3}, "its_clusters_with_outer_waters": [{"hydrogen_bonds_given_to_the_outer_waters": 1, "hydrogen_bonds_taken_from_them": 5, "ωB97M-V_charge_on_them_e": -0.4, "ωB97M-V_chemical_potential_less_that_with_no_outer_waters_kJ_per_mol": -34.4}, {"hydrogen_bonds_given_to_the_outer_waters": 1, "hydrogen_bonds_taken_from_them": 5, "ωB97M-V_charge_on_them_e": -0.4, "ωB97M-V_chemical_potential_less_that_with_no_outer_waters_kJ_per_mol": -32.3}, {"hydrogen_bonds_given_to_the_outer_waters": 1, "hydrogen_bonds_taken_from_them": 4, "ωB97M-V_charge_on_them_e": -0.36, "ωB97M-V_chemical_potential_less_that_with_no_outer_waters_kJ_per_mol": -36.6}]}, {"species": "[Ru(HO₂)₃(H₂O)₃]", "spin": "doublet", "spins_tried": ["doublet"], "ωB97M-V_⟨S²⟩": 0.753, "coordination_number": 6, "shape": "octahedral", "opposite_each_other": ["H₂O and H₂O", "H₂O and O of HO₂", "O of HO₂ and O of HO₂"], "bonds_to_the_centre": [{"donor": "O of HO₂", "B3LYP-D4_lengths_Å": [1.929, 1.979, 1.98], "ωB97M-V_bond_orders": [0.67, 0.55, 0.55]}, {"donor": "H₂O", "B3LYP-D4_lengths_Å": [2.122, 2.13, 2.185], "ωB97M-V_bond_orders": [0.31, 0.29, 0.23]}], "ωB97M-V_charges_e": {"Ru": 1.26, "HO₂, on average": -0.56, "H₂O, on average": 0.14}, "ωB97M-V_spin_on_the_centre": 0.82, "the_ligands'_movable_protons_are_on": {"O": 3}, "most_positive_proton": {"on": "O", "ωB97M-V_charge_e": 0.436, "B3LYP-D4_bond_length_Å": 0.972}, "ωB97M-V_levels_eV": {"highest filled": -8.326, "lowest empty": 0.354}, "ωB97M-V_dipole_D": 8.75, "ωB97M-V_SMD_solvation_energy_kJ_per_mol": -168.5, "B3LYP-D4_zero_point_energy_kJ_per_mol": 333.9, "symmetry_number": 2, "searched": {"relaxations by the learned potential": 660, "constitutions ranked by DFT": 65, "forms that DFT began to relax": 19}, "B3LYP-D4_harmonic_wavenumbers_cm⁻¹": "47 56 59 76 124 140 160 179 185 193 215 229 241 276 277 286 306 322 337 343 395 407 423 485 494 525 528 563 681 705 786 797 808 821 843 875 1270 1272 1277 1570 1586 1623 3479 3487 3593 3719 3728 3730 3730 3771 3803", "B3LYP-D4_atoms_Å": "Ru 0.000 0.000 0.000; O -0.519 1.425 1.272; O 0.388 2.582 1.267; O -1.162 0.632 -1.403; O -0.486 1.467 -2.402; O 0.662 -1.509 -1.098; O -0.174 -2.716 -1.004; O 1.242 -0.769 1.624; O 1.608 1.206 -0.679; O -1.577 -1.241 0.716; H 0.819 2.508 2.137; H -0.374 0.846 -3.144; H 0.413 -3.339 -0.539; H 2.061 -1.188 1.309; H 0.797 -1.448 2.159; H 1.269 1.549 -1.533; H 1.539 1.968 -0.058; H -2.467 -0.923 0.489; H -1.430 -2.056 0.182", "its_clusters_with_outer_waters": [{"hydrogen_bonds_given_to_the_outer_waters": 6, "hydrogen_bonds_taken_from_them": 8, "ωB97M-V_charge_on_them_e": 0.01, "B3LYP-D4_bonds_to_the_centre_Å": {"O of HO₂": [1.941, 1.991, 1.998], "H₂O": [2.121, 2.122, 2.162]}, "ωB97M-V_chemical_potential_less_that_with_no_outer_waters_kJ_per_mol": -33.5}], "the_first_cluster's_B3LYP-D4_atoms_Å": "Ru 0.000 0.000 0.000; O -0.535 1.465 1.238; O 0.461 2.519 1.398; O -0.984 0.779 -1.480; O -0.148 1.460 -2.462; O 0.629 -1.538 -1.110; O -0.278 -2.680 -1.123; O 1.136 -0.837 1.638; O 1.717 1.126 -0.536; O -1.726 -1.115 0.524; H 0.928 2.212 2.222; H 0.094 0.703 -3.070; H 0.138 -3.298 -0.453; H 1.950 -1.252 1.261; H 0.709 -1.565 2.171; H 1.441 1.494 -1.405; H 1.645 1.883 0.090; H -2.601 -0.667 0.284; H -1.635 -1.912 -0.041; O 0.551 -0.810 -3.719; H -0.269 -1.295 -3.950; H 0.719 -1.125 -2.795; O 0.079 -2.856 3.046; H 0.510 -3.021 3.898; H -0.825 -2.488 3.251; O -2.289 -1.626 3.238; H -2.016 -0.729 3.556; H -2.234 -1.527 2.264; O -2.989 2.490 0.981; H -2.997 3.269 0.404; H -2.041 2.187 1.016; O 2.916 -2.246 0.138; H 2.223 -2.021 -0.532; H 3.765 -1.966 -0.235; O 0.905 -4.200 0.743; H 1.795 -3.809 0.649; H 0.566 -3.821 1.585; O -1.824 -2.409 -3.520; H -1.354 -2.637 -2.693; H -2.396 -1.650 -3.269; O -1.363 0.898 3.790; H -2.096 1.541 3.924; H -1.082 1.065 2.857; O 1.516 1.213 3.551; H 0.650 1.151 3.998; H 1.516 0.433 2.953; O -3.979 0.106 -0.015; H -3.925 0.116 -0.996; H -3.731 1.017 0.273; O -3.192 -0.106 -2.672; H -3.455 0.509 -3.373; H -2.348 0.261 -2.292; O -3.491 2.709 3.693; H -3.285 3.604 4.004; H -3.376 2.747 2.713"}], "run_times": ["a search by a learned potential (OrbMol-v2, with a cheap continuum), with single points by B3LYP-D4 in C-PCM water in PySCF, 4 runs (3 to 22 atoms): 18 to 434 s each on 8 vCPUs (AMD EPYC).", "relaxation of the likeliest forms by B3LYP-D4 in C-PCM water, in PySCF, 7 runs (19 atoms): 229 to 1,435 s each on 8 vCPUs (AMD EPYC, Intel Xeon).", "a search by a learned potential (OrbMol-v2, with a cheap continuum), with single points and forces by B3LYP-D4 in C-PCM water in PySCF, 2 runs (19 atoms): 396 to 520 s each on 8 vCPUs (Intel Xeon).", "relaxation of the likeliest forms by B3LYP-D4 in C-PCM water, in PySCF, 2 runs (3 atoms): 17 to 31 s each on 4 vCPUs (AMD EPYC).", "vibrations by B3LYP-D4 in C-PCM water, in PySCF, 2 runs (3 atoms): 5 to 7 s each on 4 vCPUs (AMD EPYC).", "def2-TZVPD single points in PySCF, in four functionals in SMD water, and in ωB97M-V also in C-PCM and a vacuum, 16 runs (3 to 19 atoms): 11 to 931 s each on 4 vCPUs (AMD EPYC, Intel Xeon).", "vibrations by B3LYP-D4 in C-PCM water, in PySCF, 3 runs (19 atoms): 424 to 530 s each on 16 vCPUs (AMD EPYC).", "a search of outer waters by a learned potential (OrbMol-v2, with a cheap continuum), 5 runs (39 to 55 atoms): 526 to 936 s each on 32 vCPUs (AMD EPYC).", "relaxation with outer waters by B3LYP-D4 in C-PCM water, in PySCF, 5 runs (39 to 55 atoms): 289 to 1,282 s each on 16 vCPUs (AMD EPYC, Intel Xeon).", "vibrations with outer waters by B3LYP-D4 in C-PCM water, in PySCF, 10 runs (39 to 55 atoms): 663 to 2,667 s each on 32 vCPUs (AMD EPYC, Intel Xeon).", "def2-TZVPD single points in PySCF, in three functionals in SMD water, 2 runs (55 atoms): 1,090 to 1,162 s each on 32 vCPUs (AMD EPYC).", "def2-TZVPD single points in PySCF, in three functionals in SMD water, 3 runs (39 atoms): 1,070 to 1,214 s each on 8 vCPUs (AMD EPYC).", "a search by a learned potential (OrbMol-v2, with a cheap continuum), with single points by B3LYP-D4 in C-PCM water in PySCF (19 atoms): 245 s on 16 vCPUs (AMD EPYC).", "a search by a learned potential (OrbMol-v2, with a cheap continuum), with single points and forces by B3LYP-D4 in C-PCM water in PySCF, 2 runs (22 atoms): 440 to 766 s each on 16 vCPUs (AMD EPYC, Intel Xeon)."]}